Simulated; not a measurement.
{"material": "amorphous Sn₆₇Zn₂₆W₇ oxide", "nominal_atomic_percent": {"O": 64.41, "Sn": 23.84, "W": 2.49, "Zn": 9.25}, "how_its_cells_were_made": "The learned potential PET-MAD-S 1.6 cooled 6 melts of about 100 atoms (starting temperature 3200 to 3800 K) at 69 to 83 K/ps, with its pressure corrected to DFT's, to 45% of their starting temperature, and then to 300 K in a few ps. VASP, in r²SCAN+rVV10 without spin, then relaxed each glass's atoms and volume at 0 K. Springs kept the hot anions from pairing. So fast a quench leaves more disorder than a real glass has, and the composition may really crystallise or unmix.", "cell": "Number 4 of 6. One cell's values scatter about the glass's.", "atoms_in_the_cell": {"O": 63, "Sn": 24, "W": 2, "Zn": 9}, "structure": {"method": "A learned potential's quench, last relaxed in r²SCAN+rVV10 by our DFT code.", "cubic_cell_side_angstrom": 10.856, "positions_angstrom": {"O": [[0.36, 7.93, 9.76], [5.7, 0.41, 3.97], [4.38, 2.72, 4.82], [2.1, 0.89, 5.74], [3.67, 2.56, 8.27], [6.45, 9.99, 9.36], [1.64, 3.62, 6.2], [10.0, 0.35, 5.85], [10.57, 2.34, 0.99], [5.48, 7.4, 5.26], [8.61, 6.88, 9.27], [9.15, 5.1, 0.29], [6.58, 4.91, 0.37], [0.66, 5.81, 1.01], [0.04, 8.47, 1.32], [0.19, 6.1, 6.86], [6.6, 1.9, 9.82], [8.1, 1.44, 4.24], [0.16, 1.9, 7.61], [4.37, 9.88, 5.92], [5.41, 2.3, 1.93], [8.28, 1.27, 0.78], [3.16, 1.22, 2.64], [4.19, 5.28, 5.87], [2.05, 9.24, 3.92], [4.01, 7.4, 9.24], [4.95, 9.11, 2.66], [8.42, 7.31, 1.36], [7.47, 8.97, 3.61], [4.29, 0.04, 0.23], [7.12, 3.36, 6.4], [2.8, 7.57, 6.47], [8.12, 3.37, 2.1], [9.14, 5.48, 3.69], [7.22, 9.73, 6.02], [1.14, 6.06, 4.35], [6.71, 10.22, 1.03], [3.66, 4.73, 10.84], [3.84, 5.2, 3.02], [6.03, 8.14, 7.7], [2.85, 5.41, 8.02], [6.41, 6.49, 2.69], [9.07, 9.75, 10.52], [0.58, 10.64, 9.58], [2.63, 8.9, 0.04], [1.1, 10.72, 1.37], [10.09, 8.59, 4.64], [5.9, 5.56, 8.55], [6.06, 1.21, 6.9], [3.96, 10.29, 8.52], [2.35, 2.23, 10.6], [9.9, 3.61, 5.81], [8.74, 3.74, 8.6], [9.51, 8.95, 7.61], [8.58, 0.7, 8.63], [2.04, 3.59, 2.31], [8.4, 6.46, 6.12], [0.66, 4.29, 9.33], [6.56, 4.19, 4.08], [1.11, 9.57, 7.28], [9.64, 10.65, 2.88], [5.62, 7.76, 0.29], [0.22, 2.03, 3.53]], "Sn": [[1.53, 1.8, 1.57], [10.53, 3.92, 7.66], [9.3, 1.79, 2.54], [0.41, 1.99, 5.49], [4.9, 0.28, 2.1], [4.53, 9.16, 10.11], [10.12, 6.66, 4.96], [6.77, 8.33, 1.84], [10.39, 10.8, 7.82], [2.65, 3.89, 9.36], [2.12, 5.61, 6.09], [5.07, 5.97, 10.35], [10.02, 6.94, 0.17], [6.32, 2.18, 4.91], [5.31, 5.74, 4.23], [5.7, 9.26, 4.55], [2.36, 9.67, 5.77], [7.38, 2.33, 8.06], [3.88, 3.17, 2.91], [4.52, 6.7, 7.37], [7.99, 7.74, 7.6], [8.74, 10.2, 4.63], [5.69, 10.21, 7.44], [7.97, 5.34, 2.02]], "W": [[0.96, 9.46, 0.03], [7.8, 0.05, 10.41]], "Zn": [[3.59, 1.1, 9.55], [10.81, 4.1, 0.36], [1.74, 5.52, 2.54], [6.76, 2.9, 0.66], [7.81, 5.14, 9.58], [0.44, 7.83, 7.83], [8.21, 4.53, 5.26], [0.39, 9.49, 3.1], [3.28, 2.35, 6.41]]}}, "density": {"method": "The volume that VASP's r²SCAN+rVV10 gave after the learned potential's quench.", "known_error": "It was 4% from the measured density (root mean square) in 45 oxide glasses and dense films.", "g_per_cm3": 6.25}, "thermal_conductivity": {"method": "Calculated by the harmonic theory of Allen and Feldman, in r²SCAN+rVV10 without spin, by our plane-wave PAW DFT code. That relaxed the cell's atoms again at its volume, to 0.003 eV/Å, and found its force constants by perturbation theory, at 500 eV and Γ. They were interpolated to 4×4×4 wavevectors, with the long-ranged forces of the Born charges. A mode's diffusivity sums its couplings to the others by the heat flux, and we gave that sum's delta function a Gaussian's standard deviation of 1.1 meV, which is four spacings of the lower half of the modes. The modes have Bose–Einstein statistics, and the structure is frozen at every temperature. Anharmonicity, the long free paths of sound waves, any electrons' heat and a film's interfaces are left out.", "known_error": "It usually reads low, and it failed its check on films. For about 55 bulk oxide glasses at room temperature, it gave a median 0.8 of the measured value, and 0.65 to 1.1 for eight in ten. About a quarter of those were measured as diffusivities, which we multiplied by our own heat capacities. For 19 oxide and nitride films the median was 0.8 too, but that range was 0.5 to 1.6, and it predicted the changes between one laboratory's films no better than assuming none. In–Zn and In–Ga–Zn oxides read 0.45 to 0.75, and no oxide of Hf or Zr could be checked. Other temperatures are nearly unchecked, and the cold values can be much lower still, as Si₃N₄'s was at 100 K.", "at_300_k_w_per_m_k": 0.742, "along_x_y_and_z_at_300_k_w_per_m_k": [0.701, 0.77, 0.753], "by_temperature_w_per_m_k": {"100 K": 0.412, "150 K": 0.544, "200 K": 0.634, "250 K": 0.697, "300 K": 0.742, "400 K": 0.797, "500 K": 0.828, "600 K": 0.846}}, "dielectric_response": {"method": "Perturbation theory in r²SCAN+rVV10 by our DFT code, on a shifted 2×2×2 mesh, with the ions' part from the harmonic modes at Γ. One soft mode can dominate that part in a cell.", "known_error": "These weren't themselves checked against measurements. In 356 oxide cells both constants were a median 2% above those of a method in VASP, whose static constant erred by about 25% against measured oxides. That one was 1.6 to 1.8 times too high for five of nine films with much La or Zr, and only 0.4 to 0.6 of the four highest measured constants, those of Nb₂O₅, SrTa₂O₆, LaLuO₃ and a bismuth borate.", "electronic_dielectric_constant": 4.19, "static_dielectric_constant": 13.8, "mean_born_charges_e": {"O": -2.05, "Sn": 4.08, "W": 5.77, "Zn": 2.22}}, "run_times": ["r²SCAN+rVV10 relaxation, perturbation theory with a field and Allen–Feldman sums in our DFT code (98 atoms): 785 s on 16 vCPUs (Intel Xeon)."]}